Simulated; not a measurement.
{"formula": "AgMgIn2Te4", "space_group": "Fmm2", "property": "optical response and colour of a metal", "method": {"name": "r²SCAN+rVV10", "program": "dft", "known_error": "In our tests on 21 metals, its reflectance near 633 nm missed the measured one by 4 percentage points in the median, but by 19 to 28 in copper, TiN and AuAl₂, and in an earlier test by 38 in VN."}, "notes": ["The spectrum is that of independent particles, without local fields or spin–orbit coupling. The free electrons' damping isn't calculated, but taken as 0.1 eV. The transitions between bands are smeared by 0.1 eV, and their lifetimes, which would smooth peaks and dips, are left out.", "A reflectance is a flat surface's at normal incidence, and the colour is that of its mirror reflection in daylight. They and ε are means over polarisations. The film is free-standing and has that mean ε, and the sunlight is AM1.5G. The sphere is far smaller than the wavelength, and a value for a range is a mean over photon energy.", "The lowest plasmon is taken as the first energy at which ε₁ rises through zero with an ε₂ under 2, or under 5 if that zero is sharp. The strongest peak of energy loss can lie far higher."], "structure": {"cell": {"a": 9.008, "b": 10.19, "c": 11.876}, "sites": [["Ag", "4a", 0, 0, 0], ["Mg", "4a", 0, 0, 0.4959], ["In", "8b", 0.25, 0.25, 0.252], ["Te", "8c", 0, 0.2492, 0.6011], ["Te", "8d", 0.2506, 0, 0.3598]], "relaxed_in": "r²SCAN+rVV10", "starting_structure": "a calculated one from the Alexandria database"}, "values": {"unscreened_plasma_energy_of_free_electrons_eV": 2.8, "least_unscreened_plasma_energy_over_polarisations_eV": 1.06, "polarisation_of_plasmon_and_onset": "along b", "lowest_plasmon_eV": 1.42, "interband_onset_eV": 1.5, "width_of_clear_window_above_plasmon_eV": 0.08, "reflectance_percent": {"450 nm": 27, "550 nm": 26, "633 nm": 25, "650 nm": 25}, "permittivity_at_633_nm": {"ε1": 8.1, "ε2": 3.0}, "interband_ε2": {"0.5 eV": 0.0, "0.75 eV": 0.01, "1 eV": 0.01, "1.25 eV": 0.05, "1.5 eV": 0.7, "2 eV": 3.1, "3 eV": 4.8, "5 eV": 10}, "colour_CIELAB": {"L*": 58, "a*": 1, "b*": -2, "C*": 2}, "sunlight_absorbed_by_an_opaque_piece_percent": 69, "daylight_through_a_10_nm_film_percent": 62, "width_of_hyperbolic_range_eV": 0.96, "absorption_of_a_small_sphere_in_water_um2_per_um3": {"400 to 700 nm": 7.3, "700 to 1350 nm": 7.6}, "mean_interband_ε2_from_800_to_2500_nm": 0.11}, "ground_state": {"method": "r²SCAN+rVV10", "program": "dft", "energy_above_hull_meV_per_atom": 90, "magnetic_order": "none"}, "notes_on_the_results": {"notes": ["The free electrons' plasma energy is 2.80 eV (1.1 along a, 4.5 along b and 1.4 along c). The plasmon is given for light polarised along b, where the crystal conducts best. With the transitions between bands, the lowest plasmon lies at 1.42 eV, where that polarisation's ε₁ rises through zero and ε₂, with the free electrons' part, is 1.2. By axis, the lowest plasmons are: none under 8 eV (a zero at 0.36 eV is too damped) along a, 1.42 eV along b and 0.48 eV along c.", "Up to 8 eV, the mean ε₂ of the transitions between bands has a local peak of 12 at 4.3 eV. For light polarised along b, the ε₂ of the transitions between bands first reaches 1 at 1.50 eV. It stays under 1 from the plasmon up to 1.50 eV, which is a clear window of 0.08 eV, less than the transitions are smeared by.", "At 633 nm, depending on the polarisation, it reflects 28% along a, 20% along b and 27% along c, a contrast of 8 points.", "Between 0.5 and 5 eV, a small sphere of it in water absorbs with its most prominent peak at 1.27 eV, where its cross-section for each volume is 41 μm² per μm³ and ε is −3.4 + 1.1i for the polarisation that absorbs most. The sphere's plasmon needs ε₁ near −3.5 and a small ε₂.", "From 0.41 eV to 1.37 eV the crystal is hyperbolic: ε₁ is negative for one polarisation and positive for another, and in both larger in size than ε₂. The loss matters least at 0.87 eV, where ε is 6.9 + 0.18i along a, −19 + 3.1i along b and 5.6 + 0.28i along c. Its lower end is set by the positive ε₁, and just beyond it ε is 1.4 + 1.7i along a. Its upper end is set by the negative ε₁, and just beyond it ε is −0.87 + 1.0i along b."]}, "run_times": {"this_property": ["r²SCAN+rVV10 single point with independent-particle optics (8 atoms, 245 k-points, 133 bands, k·p interpolation between the k-points): 2.2 min on 4 vCPUs (AMD EPYC)."]}}